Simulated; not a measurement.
{"material": "amorphous Mg₀.₉Hf₀.₁O₁.₁ on GaN", "family": "amorphous insulators on GaN and silicon carbide", "design": {"channel": "GaN", "host": "Mg", "guest": "Hf", "share": 0.1, "nitrogen": 0}, "what": "one cell of amorphous Mg₀.₉Hf₀.₁O₁.₁", "formula": "Hf6Mg54O66", "method": "Quenched from the melt with the learned potential PET-MAD, which also gave the vibrations, and relaxed with its cell in r²SCAN (our DFT code). The gap with vibrations is from one snapshot, so its difference from the gap at rest is noisy. A gap is at Γ. It passes over one filled level for every 20 anions, and up to as many empty ones that are spread over fewer than ten atoms. The optical permittivity is from r²SCAN in VASP.", "check_against_measurements": {"summary": "Barriers for holes were compared with 18 photoemission values from three groups, mostly of simple oxides on GaN. A change of insulator within one group's values was 0.63 eV off, against 1.03 eV for predicting no change, but among the metal oxides alone it was hardly better than predicting no change. Barriers for electrons failed the same check (1.6 eV off, no better than no change), and oxynitrides, the interface's own dipole and the other properties are unchecked.", "properties": {"barrier for holes": {"bar": "missed, with an error in a change of 0.63 eV, where 0.5 was allowed and predicting no change gives 1.03", "least_change_taken_as_resolved": "0.65 eV"}}, "failed": {"barrier for electrons": "an error in a change of 1.63 eV, against a bar of 0.50 and 1.60 for predicting no change"}}, "known_limit": "Against 12 measured cases on GaN and SiC, ten of this method's conduction edges were within about 0.8 eV, as often high as low. MgO's was about 3 eV too low, and that of an oxide of Al and Ti 1.5 eV too high. So a change in the barrier for electrons between insulators was no better than predicting none.", "caveats": ["By our own rule, a cell is partly crystallised if its cations' strongest Bragg peak is over half a perfect crystal's. Glassy ones have 0.15 to 0.4 of it, and some lie between.", "The hybrid's gaps of these glasses can miss those of real films by about 2 eV either way. Silica's is 9.9 eV against a measured 8.9 (Afanas'ev and Stesmans, 2000), and MgO's barriers on GaN are 2.3 eV for holes and 0.1 for electrons, against a measured 1.2 and 2.8 (Supardan and colleagues, 2019)."], "quench_ps": 14.1, "partly_crystallised": false, "density_g_cm3": 4.023, "optical_permittivity_zz": 3.113, "gap_ev": {"r2scan": 3.767, "hse06": 4.719, "dielectric_dependent_pbe0": 6.126, "dielectric_dependent_pbe0_with_vibrations": 6.011}, "cations": {"Hf": {"anions_around": 6.167, "median_bond_angstrom": 2.101}, "Mg": {"anions_around": 4.796, "median_bond_angstrom": 2.044}}, "largest_force_left_ev_angstrom": 0.012, "structure_from_learned_potential": {"lattice_angstrom": [[11.247, 0.0, 0.0], [0.0, 11.247, 0.0], [0.0, 0.0, 11.247]], "sites_fractional": [["Mg", 0.7414, 0.2452, 0.9599], ["Mg", 0.0852, 0.6094, 0.1554], ["Mg", 0.3178, 0.7194, 0.3177], ["O", 0.8755, 0.8206, 0.8248], ["O", 0.0589, 0.9768, 0.6044], ["O", 0.0245, 0.439, 0.1942], ["Hf", 0.9314, 0.3178, 0.4934], ["O", 0.9542, 0.0857, 0.2353], ["O", 0.4792, 0.9136, 0.3715], ["O", 0.4179, 0.1825, 0.3778], ["Mg", 0.3306, 0.6581, 0.6299], ["Mg", 0.4422, 0.949, 0.994], ["O", 0.917, 0.6585, 0.2564], ["O", 0.9961, 0.6262, 0.7407], ["Mg", 0.2916, 0.8282, 0.8182], ["Mg", 0.7386, 0.8172, 0.67], ["Mg", 0.6195, 0.9527, 0.2698], ["O", 0.3447, 0.8438, 0.643], ["Mg", 0.9148, 0.4118, 0.0457], ["O", 0.2108, 0.5263, 0.0377], ["Mg", 0.2039, 0.89, 0.5441], ["Mg", 0.375, 0.4582, 0.469], ["O", 0.3998, 0.3216, 0.7857], ["Mg", 0.5732, 0.6383, 0.5758], ["O", 0.6003, 0.2785, 0.0697], ["O", 0.4291, 0.079, 0.1555], ["O", 0.4345, 0.774, 0.9325], ["O", 0.6209, 0.8036, 0.5476], ["Mg", 0.5976, 0.0994, 0.0766], ["O", 0.3282, 0.2626, 0.0089], ["O", 0.7966, 0.3993, 0.591], ["Mg", 0.1981, 0.363, 0.9952], ["O", 0.1217, 0.7378, 0.5619], ["Mg", 0.6636, 0.4057, 0.4521], ["O", 0.9624, 0.0919, 0.8273], ["Mg", 0.8375, 0.6414, 0.8405], ["O", 0.1996, 0.1469, 0.2382], ["O", 0.4944, 0.0964, 0.9102], ["O", 0.1896, 0.1557, 0.7803], ["O", 0.4257, 0.648, 0.2058], ["O", 0.8799, 0.7526, 0.5352], ["Mg", 0.187, 0.8768, 0.0832], ["Mg", 0.7577, 0.3292, 0.7411], ["O", 0.5819, 0.9085, 0.0965], ["Mg", 0.5279, 0.7359, 0.0982], ["Mg", 0.4801, 0.325, 0.9509], ["Mg", 0.8238, 0.5789, 0.5738], ["Mg", 0.4498, 0.2167, 0.5465], ["O", 0.6614, 0.7069, 0.235], ["Hf", 0.1099, 0.5978, 0.8956], ["Hf", 0.0306, 0.2607, 0.8308], ["Mg", 0.6351, 0.4931, 0.9944], ["O", 0.8493, 0.26, 0.1084], ["O", 0.275, 0.9823, 0.9628], ["Mg", 0.1078, 0.0164, 0.3102], ["Mg", 0.5189, 0.43, 0.7264], ["O", 0.0737, 0.2952, 0.3869], ["O", 0.1348, 0.4156, 0.832], ["Hf", 0.3592, 0.0233, 0.3123], ["O", 0.8466, 0.8325, 0.0813], ["O", 0.7719, 0.9192, 0.3476], ["Mg", 0.5803, 0.7263, 0.8244], ["Mg", 0.1753, 0.132, 0.5994], ["O", 0.6374, 0.386, 0.8526], ["O", 0.2488, 0.6535, 0.804], ["O", 0.7298, 0.1557, 0.7361], ["Mg", 0.8892, 0.4913, 0.3005], ["Mg", 0.0924, 0.5695, 0.6012], ["O", 0.8129, 0.3392, 0.351], ["Mg", 0.7249, 0.7559, 0.4083], ["Mg", 0.039, 0.2513, 0.2097], ["O", 0.2483, 0.5042, 0.5894], ["O", 0.4787, 0.6051, 0.7324], ["O", 0.0466, 0.9752, 0.0377], ["Mg", 0.1203, 0.0193, 0.8785], ["Mg", 0.7113, 0.8875, 0.9833], ["O", 0.2992, 0.4112, 0.3112], ["Mg", 0.2731, 0.1252, 0.0867], ["O", 0.6488, 0.896, 0.8115], ["Mg", 0.9364, 0.0956, 0.6472], ["Mg", 0.3567, 0.498, 0.1557], ["O", 0.1103, 0.7315, 0.026], ["Mg", 0.8968, 0.9308, 0.4718], ["Mg", 0.5068, 0.2447, 0.2453], ["Mg", 0.8073, 0.0106, 0.816], ["O", 0.0169, 0.881, 0.3567], ["Mg", 0.9802, 0.8333, 0.9662], ["O", 0.6921, 0.5817, 0.4494], ["Mg", 0.3849, 0.6023, 0.8988], ["Hf", 0.7945, 0.6664, 0.127], ["O", 0.7643, 0.4871, 0.1232], ["Mg", 0.9267, 0.1053, 0.0538], ["O", 0.4631, 0.4948, 0.0075], ["Mg", 0.2512, 0.2502, 0.378], ["O", 0.1146, 0.8567, 0.8117], ["O", 0.255, 0.8878, 0.2418], ["O", 0.5354, 0.0696, 0.6017], ["O", 0.522, 0.3818, 0.5567], ["Mg", 0.4848, 0.9058, 0.5485], ["Mg", 0.5522, 0.5854, 0.317], ["O", 0.2316, 0.0329, 0.4504], ["Mg", 0.58, 0.0586, 0.7718], ["O", 0.6755, 0.6733, 0.9742], ["O", 0.2805, 0.2607, 0.5565], ["O", 0.8542, 0.1436, 0.4882], ["O", 0.8283, 0.9608, 0.637], ["Mg", 0.7083, 0.084, 0.5737], ["O", 0.721, 0.6443, 0.7117], ["O", 0.6514, 0.1306, 0.2524], ["O", 0.9807, 0.5075, 0.4706], ["Hf", 0.9993, 0.8158, 0.6831], ["O", 0.0693, 0.245, 0.0103], ["O", 0.0167, 0.2511, 0.6416], ["Mg", 0.8111, 0.1453, 0.3122], ["Mg", 0.027, 0.7143, 0.3987], ["Mg", 0.3443, 0.1695, 0.8561], ["O", 0.9338, 0.5852, 0.9802], ["O", 0.1618, 0.6364, 0.3118], ["Mg", 0.7112, 0.3356, 0.1967], ["Mg", 0.9048, 0.9114, 0.2269], ["Mg", 0.1353, 0.4645, 0.3443], ["Mg", 0.2581, 0.3647, 0.6947], ["O", 0.7592, 0.0631, 0.9811], ["O", 0.8761, 0.3384, 0.8726], ["O", 0.4284, 0.6297, 0.4617], ["O", 0.5734, 0.4051, 0.2957]]}, "structure_after_r2scan": {"lattice_angstrom": [[11.459, 0.102, -0.044], [0.102, 11.271, -0.181], [-0.044, -0.181, 10.996]], "sites_fractional": [["Mg", 0.7401, 0.2386, 0.9483], ["Mg", 0.0765, 0.6074, 0.1534], ["Mg", 0.3115, 0.7174, 0.3111], ["O", 0.8767, 0.8198, 0.822], ["O", 0.0497, 0.9729, 0.5995], ["O", 0.0225, 0.4362, 0.1912], ["Hf", 0.9329, 0.3179, 0.4928], ["O", 0.9512, 0.0922, 0.2386], ["O", 0.4818, 0.9199, 0.3723], ["O", 0.4144, 0.1831, 0.3825], ["Mg", 0.3379, 0.6573, 0.6268], ["Mg", 0.4378, 0.9501, 0.0023], ["O", 0.9151, 0.6556, 0.2588], ["O", 0.0013, 0.625, 0.7393], ["Mg", 0.2902, 0.8301, 0.8218], ["Mg", 0.7416, 0.8173, 0.6699], ["Mg", 0.6192, 0.9597, 0.2744], ["O", 0.3442, 0.8429, 0.643], ["Mg", 0.9095, 0.4122, 0.0422], ["O", 0.2094, 0.5269, 0.0422], ["Mg", 0.2021, 0.8891, 0.5472], ["Mg", 0.3831, 0.458, 0.4608], ["O", 0.4054, 0.3159, 0.7764], ["Mg", 0.5801, 0.6378, 0.5762], ["O", 0.6009, 0.275, 0.0616], ["O", 0.4268, 0.0779, 0.1563], ["O", 0.4364, 0.7764, 0.9353], ["O", 0.621, 0.8024, 0.5482], ["Mg", 0.596, 0.0996, 0.0746], ["O", 0.3282, 0.266, 0.0071], ["O", 0.8005, 0.4024, 0.5901], ["Mg", 0.1944, 0.3626, 0.0044], ["O", 0.1209, 0.7375, 0.5585], ["Mg", 0.6664, 0.4048, 0.4501], ["O", 0.9594, 0.0934, 0.833], ["Mg", 0.8432, 0.64, 0.8377], ["O", 0.1993, 0.1412, 0.239], ["O", 0.4862, 0.0903, 0.9105], ["O", 0.1873, 0.1464, 0.7829], ["O", 0.4275, 0.6479, 0.2043], ["O", 0.8797, 0.7547, 0.5325], ["Mg", 0.1836, 0.8768, 0.0859], ["Mg", 0.7607, 0.3347, 0.7399], ["O", 0.5827, 0.911, 0.099], ["Mg", 0.5297, 0.7404, 0.1036], ["Mg", 0.479, 0.3239, 0.9482], ["Mg", 0.8285, 0.5796, 0.5696], ["Mg", 0.446, 0.218, 0.5577], ["O", 0.6604, 0.7096, 0.2371], ["Hf", 0.1151, 0.5969, 0.895], ["Hf", 0.0342, 0.2597, 0.8318], ["Mg", 0.633, 0.4937, 0.9949], ["O", 0.8473, 0.2608, 0.0976], ["O", 0.2708, 0.9771, 0.9677], ["Mg", 0.1046, 0.0195, 0.3139], ["Mg", 0.5211, 0.4296, 0.7256], ["O", 0.0753, 0.2963, 0.3867], ["O", 0.1384, 0.4116, 0.8326], ["Hf", 0.3569, 0.0228, 0.3145], ["O", 0.8453, 0.8288, 0.0809], ["O", 0.7724, 0.9245, 0.3473], ["Mg", 0.5836, 0.7269, 0.825], ["Mg", 0.1709, 0.1355, 0.5996], ["O", 0.6397, 0.3898, 0.8494], ["O", 0.2517, 0.6523, 0.8058], ["O", 0.726, 0.1605, 0.7513], ["Mg", 0.887, 0.4891, 0.2988], ["Mg", 0.0982, 0.5704, 0.596], ["O", 0.8142, 0.3369, 0.3478], ["Mg", 0.7265, 0.7585, 0.4077], ["Mg", 0.0367, 0.2499, 0.2075], ["O", 0.2541, 0.5058, 0.5838], ["O", 0.4828, 0.6052, 0.7324], ["O", 0.0411, 0.9723, 0.0435], ["Mg", 0.1172, 0.0187, 0.8848], ["Mg", 0.7101, 0.8858, 0.9861], ["O", 0.2984, 0.4084, 0.305], ["Mg", 0.2756, 0.1294, 0.0851], ["O", 0.6503, 0.8937, 0.8124], ["Mg", 0.9337, 0.0953, 0.6493], ["Mg", 0.3575, 0.4985, 0.1516], ["O", 0.1085, 0.7312, 0.0266], ["Mg", 0.8974, 0.9315, 0.4719], ["Mg", 0.5045, 0.2455, 0.2522], ["Mg", 0.8082, 0.0078, 0.8184], ["O", 0.0159, 0.8826, 0.3506], ["Mg", 0.9784, 0.8309, 0.9677], ["O", 0.6964, 0.5801, 0.4456], ["Mg", 0.3908, 0.6079, 0.8977], ["Hf", 0.7933, 0.6665, 0.1278], ["O", 0.763, 0.4874, 0.1248], ["Mg", 0.9232, 0.1057, 0.0501], ["O", 0.4631, 0.4945, 0.0028], ["Mg", 0.2502, 0.2523, 0.3795], ["O", 0.1153, 0.857, 0.8108], ["O", 0.2592, 0.8816, 0.2439], ["O", 0.537, 0.0704, 0.6058], ["O", 0.526, 0.3791, 0.5532], ["Mg", 0.486, 0.9052, 0.5509], ["Mg", 0.5542, 0.5879, 0.317], ["O", 0.2294, 0.0305, 0.4549], ["Mg", 0.5818, 0.055, 0.7775], ["O", 0.6735, 0.6729, 0.9759], ["O", 0.2765, 0.2589, 0.5609], ["O", 0.8491, 0.1488, 0.4938], ["O", 0.8219, 0.9656, 0.6375], ["Mg", 0.7063, 0.0892, 0.5789], ["O", 0.7248, 0.6448, 0.7097], ["O", 0.6496, 0.1362, 0.2546], ["O", 0.9805, 0.5059, 0.4713], ["Hf", 0.0008, 0.8147, 0.6816], ["O", 0.0748, 0.2397, 0.0131], ["O", 0.0186, 0.2457, 0.6401], ["Mg", 0.8073, 0.1465, 0.3157], ["Mg", 0.026, 0.7173, 0.3948], ["Mg", 0.3435, 0.1698, 0.8491], ["O", 0.9355, 0.5857, 0.9831], ["O", 0.1599, 0.6344, 0.3099], ["Mg", 0.7095, 0.3322, 0.1913], ["Mg", 0.9043, 0.9188, 0.2229], ["Mg", 0.1354, 0.4637, 0.3402], ["Mg", 0.2617, 0.3727, 0.6948], ["O", 0.7573, 0.0572, 0.985], ["O", 0.8825, 0.3422, 0.8671], ["O", 0.4345, 0.6269, 0.463], ["O", 0.5717, 0.4061, 0.2937]]}, "run_times": ["r²SCAN and HSE06 on the channel's crystal in our DFT code (4 atoms): 11 s on 16 vCPUs (Intel Xeon).", "melt, quench and vibrations of the glass with PET-MAD, 6 runs (126 atoms): 3,063 to 3,180 s each on 4 vCPUs (AMD EPYC).", "r²SCAN relaxation of the glass in our DFT code, 6 runs (126 atoms): 109 to 370 s each on 16 vCPUs (AMD EPYC, Intel Xeon).", "levels of the glass in our DFT code, once with HSE06 and twice with dielectric-dependent PBE0, 6 runs (126 atoms): 371 to 721 s each on 16 vCPUs (AMD EPYC).", "melt and quench of the insulator on the channel with PET-MAD, 10 runs (309 atoms): 768 to 3,282 s each on 16 vCPUs (AMD EPYC, Intel Xeon).", "r²SCAN relaxation of the stack in our DFT code, 10 runs (399 atoms): 414 to 1,823 s each on 16 vCPUs (Intel Xeon)."]}